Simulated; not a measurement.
{"formula": "Nd(IO3)3", "space_group": "P2_1/c", "property": "point defect", "of": {"defect": "interstitial H"}, "method": {"name": "HSE06 supercell at one k-point, with the atoms held where r²SCAN left them after a search in PBEsol, and corrected for its size", "program": "VASP 6.6.1, with our DFT code for the band gap and the permittivities, and pydefect 0.10.1 for the correction"}, "notes": ["Charges from +1 to −1 were calculated, in a supercell of 104 atoms whose images lie 10.7 Å apart. There, at one mean-value k-point, away from Γ, VASP relaxed ten defect structures with PBEsol, and then, with r²SCAN, the best at each charge that the defect held. A relaxation stops, often at its first step in the second functional, once it is predicted to gain under 4 meV more in the first or 8 meV in the second, and that gain is counted. One that runs out of steps may have up to 50 meV left. The size correction (after Kumagai and Oba) uses a static permittivity of 8.8 to 15.2 by axis.", "Only its likeliest places were calculated, so a lower one may have been missed. Only the nearest neighbours are listed, so longer bonds may be left out.", "The remaining notes are on the crystal's structure and ground state.", "Nd is calculated as trivalent, with its 4f electrons held in the core, so their moment and levels are left out. Its PAW file is pslibrary's, regenerated with an added f projector that was set by agreement with VASP.", "The gap in r²SCAN is usually too narrow, but the 4f levels that are left out, above all Pr's and Tb's, can really lie inside a wide gap, and make the real one narrower still.", "The ground state's values with spin–orbit coupling are our DFT code's without it, plus the changes that VASP finds in r²SCAN, since our DFT code can't add it with our PAW files that hold 4f electrons in the core."], "caution": "Some of these results are doubtful; see the notes after them.", "values": {"host_band_gap_eV": 4.91, "stable_charges": [1, -1], "transition_levels": [{"charges": "+1/-1", "above_valence_band_eV": 3.22, "below_conduction_band_eV": 1.68}]}, "structure": {"cell": {"a": 8.866, "b": 5.947, "c": 16.839, "beta": 114.56}, "sites": [["Nd", "4e", 0.1396, 0.2313, 0.0996], ["I", "4e", 0.0703, 0.1863, 0.3507], ["I", "4e", 0.3591, 0.6393, 0.5225], ["I", "4e", 0.4168, 0.5916, 0.801], ["O", "4e", 0.0609, 0.0528, 0.703], ["O", "4e", 0.0931, 0.0894, 0.458], ["O", "4e", 0.0952, 0.609, 0.67], ["O", "4e", 0.1349, 0.5975, 0.4911], ["O", "4e", 0.3338, 0.5892, 0.8829], ["O", "4e", 0.3428, 0.1834, 0.2548], ["O", "4e", 0.3595, 0.0859, 0.9471], ["O", "4e", 0.3702, 0.5003, 0.1329], ["O", "4e", 0.4028, 0.0304, 0.1194]], "relaxed_in": "r²SCAN", "starting_structure": "a calculated one from the Materials Project"}, "ground_state": {"method": "r²SCAN", "program": "our DFT code", "energy_above_hull_meV_per_atom": 0, "magnetic_order_without_4f_moments": "none"}, "notes_on_the_results": {"notes": ["VASP then ran HSE06 on four of the defect's structures and on the perfect cell, with the atoms held. Those are the states that were stable in r²SCAN or might become so, and the hybrid hasn't tested any other charge. The valence-band top is the perfect cell's highest level, moved by r²SCAN's step from its k-point to the true top, and the gap of 4.9 eV is HSE06's by our DFT code. These values leave out spin–orbit coupling, which narrows the ground state's gap by 0.09 eV. The 4f electrons of Nd are held in the core, so any band edge, level or trapping that they would bring is left out.", "As the Fermi level rises through the gap, the defect's charge goes from +1 to −1. (+1/−1) lies 3.22 eV above the valence-band top and 1.68 eV below the conduction-band bottom. It takes more than one electron at once (negative U), and there the charge 0 lies 0.11 eV higher.", "Counting from the valence-band top, the study from r²SCAN's energies, in the same gap, has (+1/−1) at 3.29 eV.", "At a charge of +1, it has 1 O at 0.97 Å. At a charge of −1, it has 1 O at 0.97 Å, and one O atom has moved 1.1 Å off its site.", "In r²SCAN the lowest state at a charge of −1 came from the proton's own structure, and lies 0.91 eV below the best from the other starting structures. From +1 to that state the H stays bonded to O, and one I–O bond lengthens from 1.90 to 2.88 Å.", "HSE06 often makes so wide a gap too narrow, by a few tenths of an eV or, in the widest, by over 2 eV, so levels may lie further from one edge or both than is given, and one just inside the true gap may be missed."], "on_the_method": {"known_error": "This sort of defect wasn't checked systematically, but donors' levels deeper than 0.1 eV were 0.3 eV from measured ones on average, and anion vacancies' 0.5 eV."}}, "run_times": {"this_property": ["Our DFT code, r²SCAN single point (52 atoms, 12 k-points): 10 s on 16 vCPUs (AMD EPYC).", "Our DFT code, HSE06 single point with band energies (52 atoms, 8 k-points, bands at 2 k-points): 5.0 min on 32 vCPUs (Intel Xeon).", "Our DFT code, r²SCAN single point with band energies (52 atoms, 30 k-points, bands at 4 k-points): 18 s on 16 vCPUs (Intel Xeon).", "Our DFT code, r²SCAN DFPT Γ-point phonons, permittivity and Born charges with their ground state (52 atoms, 12 k-points, 48-point k-mesh for the field's response in a reduced basis): 86 min on 16 vCPUs (AMD EPYC).", "pydefect, finite-size charge corrections, 14 runs: 2 to 4 s each on 4 vCPUs, summing to 38 s.", "Its runs, timed or not, include those on the perfect crystal, and the semilocal search for the defect's structures."]}}